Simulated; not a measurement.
{"formula": "CeIr5", "space_group": "P6/mmm", "property": "magnetic ground state among collinear orders", "method": {"name": "r²SCAN", "program": "dft", "known_error": "On compounds of Ce, Yb and the actinides in our tests, it told rightly whether a magnet has a net moment or is an antiferromagnet in 29 of 41, and gave moments to 30 of 43 that have no magnetic order."}, "notes": ["The moments are spins alone, and a site's is that within a sphere whose radius is about 0.4 of its atom's shortest bond.", "The values with spin–orbit coupling rest on a further run, with no atom moved and the spins started along c. All the others leave it out.", "The polarisation is averaged over about 0.1 eV.", "r²SCAN leaves the 4f electron of trivalent Ce at the Fermi level, which can make an insulator a metal. A partly filled 4f shell has several states in r²SCAN, and a calculation can end in one that is up to 0.1 eV per atom above the lowest."], "caution": "Some of these results are doubtful; see the notes after them.", "structure": {"cell": {"a": 5.264, "c": 4.335}, "sites": [["Ce", "1a", 0, 0, 0], ["Ir", "2c", "1/3", "2/3", 0], ["Ir", "3g", 0.5, 0, 0.5]], "relaxed_in": "r²SCAN", "starting_structure": "a measured one from the Crystallography Open Database"}, "values": {"magnetic_order": "ferromagnetic", "kind_of_order_is_decided_in_this_method": false, "net_moment_μB_per_formula_unit": 0.23, "magnetisation_T": 0.026, "site_moments_μB": {"Ce": 0.24}, "spin_polarisation_at_fermi_level_percent": 7, "with_spin_orbit": {"sizes_of_spin_moments_μB": {"Ce": 0.2}, "net_spin_moment_μB_per_formula_unit": 0.21}, "without_it_on_the_same_k_points": {"sizes_of_spin_moments_μB": {"Ce": 0.22}, "net_spin_moment_μB_per_formula_unit": 0.17}, "list_of_orders": [{"order": "parallel spins", "energy_meV_per_magnetic_atom": 0}, {"order": "spins opposed in all of the Ce–Ce pairs at 4.34 Å", "energy_meV_per_magnetic_atom": 2.4}, {"order": "no moments", "energy_meV_per_magnetic_atom": 3.1}]}, "ground_state": {"method": "r²SCAN", "program": "dft", "energy_above_hull_meV_per_atom": 59}, "notes_on_the_results": {"notes": ["By their coarse meshes of k-points, the list's energies can be several meV off.", "The magnetic order is undecided, since the lowest states are too close to rank with confidence. The values are for one of them. DFT often gives a metal weak moments that the real one lacks, so this one's may not be real.", "This is the lowest state found from five collinear starts. The list's distances and energies, per Ce, are from rougher runs with fewer k-points, on the structure relaxed from parallel spins. With the full k-points, and relaxed only where that promised a gain, the best other state lies 1.5 meV per Ce higher.", "Its states at the Fermi level have no value with spin–orbit coupling, since the ground state and the further runs with it and without it don't all have the same net moment, which may or may not be the coupling's doing."]}}